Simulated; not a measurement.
{"formula": "NdFe4P12", "space_group": "Im-3", "property": "relaxed structure and formation energy", "method": {"name": "r²SCAN", "program": "our DFT code", "known_error": "On compounds of trivalent lanthanides with 4f in the core in our tests, it missed measured volumes by 1.5% and five formation enthalpies by 0.1 eV per atom on average. Its competing phases and elements may have used one too. Put on one zero, their energies agreed within 0.13 meV per atom in nine of ten, but about one magnetic run in fifty ended in another state."}, "notes": ["A learned potential took the relaxation's first steps, and DFT finished it. No distortion of lower symmetry was looked for, except any that an order of spins or orbitals brings, so the crystal may be unstable against one.", "The hull is built from a list of measured and predicted phases of these elements, in the same method. Most of those were relaxed by a learned potential and then loosely by DFT, which in a few left the potential's cell as it was.", "The states at the Fermi level are averaged over about 0.1 eV.", "Our list of phases has no other structure of this formula, so none was compared.", "Nd is calculated as trivalent, with its 4f electrons held in the core, so their moment and levels are left out. Its PAW file is pslibrary's, regenerated with an added f projector that was set by agreement with VASP.", "Holding 4f in the core leaves false steps in formation energy from one lanthanide to the next. The energy above the hull mostly cancels these steps. r²SCAN puts the magnetic metals Cr, Fe and Co too low in energy beside many of their compounds, so one that has been made can seem unstable, most of all where that element is among its competing phases. In our tests, the formation energies of CoSb, Co₂P, Zr₂Co, HfCo₂, FeGe, FeSi and Cr₃Si lay about 0.1 to 0.2 eV per atom above measured ones, but those of Pt's alloys with Cr or Fe (CrPt₃, FePt, FePt₃ and Fe₃Pt) lay about as far below. A frozen 4f shell overstates the lanthanides' contraction. In our r²SCAN tests against measured cells, insulators' volumes were typically 2% too large with Pr or Nd and 1 to 2% too small with Dy to Tm, against 0.5% too large with Y, La or Lu."], "values": {"formation_energy_eV_per_atom": -0.543, "energy_above_hull_meV_per_atom": 15, "band_gap_eV": 0.0, "states_at_fermi_level_per_eV_per_atom": 0.37, "unenhanced_sommerfeld_coefficient_mJ_per_K2_per_mol_of_atoms": 0.88, "density_g_per_cm3": 5.2, "volume_Å3_per_atom": 13.89, "magnetic_order_without_4f_moments": "none", "dimensions_of_bonding": 3, "is_polar": false, "nearest_neighbours_Å": {"Fe–P": 2.24, "Nd–P": 2.99}, "neighbours": {"Nd": "12 P at 2.99 Å and 8 Fe at 3.37 Å [distorted NdP₁₂ icosahedron]", "Fe": "6 P at 2.24 Å and 2 Nd at 3.37 Å [FeP₆ octahedron, angles 82 to 98°]", "P": "2 Fe at 2.24 Å, 2 P at 2.29 and 2.35 Å and 1 Nd at 2.99 Å"}, "shortest_distances_of_other_pairs_Å": {"Fe–Fe": 3.89}, "lowest_mixture_of_other_formulas": [{"formula": "FeP2", "space_group": "Pnnm", "share_of_atoms": 0.441, "formation_energy_eV_per_atom": -0.433, "structure_is_from": "the Materials Project"}, {"formula": "FeP4", "space_group": "C2/c", "share_of_atoms": 0.441, "formation_energy_eV_per_atom": -0.353, "structure_is_from": "the Materials Project"}, {"formula": "NdP", "space_group": "Fm-3m", "share_of_atoms": 0.118, "formation_energy_eV_per_atom": -1.793, "structure_is_from": "the Materials Project"}], "energy_above_that_mixture_meV_per_atom": 15}, "measured": ["Measured at an unlisted temperature: a = 7.809 Å (Journal of Alloys and Compounds 323, 516, 2001; COD 1526598). The relaxed volume is 0.8% smaller. In the measured cell, the relaxed fractional coordinates put every atom within 0.01 Å of its measured place.", "The measured magnetic order of its Nd atoms is ferromagnetic, at low temperature (quoted by Nakai et al., arXiv:cond-mat/0510103, 2005). The calculation holds the 4f electrons of Nd in the core, and so leaves out their moments.", "The measured Curie temperature of its Nd atoms is 1.9 K (quoted by Nakanishi et al., arXiv:cond-mat/0609502, 2006). The calculation holds the 4f electrons of Nd in the core, and so leaves out their moments.", "A real order can be non-collinear, or repeat over a longer distance than any of the few arrangements that are calculated.", "Measured: volume 14.00 Å³/atom (diffraction)."], "structure": {"cell": {"a": 7.788}, "sites": [["Nd", "2a", 0, 0, 0], ["Fe", "8c", 0.25, 0.25, 0.25], ["P", "24g", 0, 0.1508, 0.3533]], "relaxed_in": "r²SCAN", "before_relaxation": {"source": "a measured one from the Crystallography Open Database", "space_group": "Im-3", "cell": {"a": 7.809}, "sites": [["Nd", "2a", 0, 0, 0], ["Fe", "8c", 0.25, 0.25, 0.25], ["P", "24g", 0, 0.1519, 0.3535]]}}, "notes_on_the_results": {"notes": ["The formation energy is relative to double hcp Nd, ferromagnetic bcc Fe and black P (measured enthalpies usually start from red P or else from white P, which lies higher).", "The relaxed crystal is itself among the listed phases, one from the Materials Project, and the Materials Project or the COD lists a sample in its space group.", "No lower state came from starting with parallel or opposed spins. The first, coarse run had moments, which died in the relaxation."]}, "run_times": {"relaxation_and_ground_state": ["Our DFT code, r²SCAN single point, 7 runs (17 atoms): from 11 s (6×6×6 k-mesh, light settings) to 23 s (8×8×8 k-mesh) on 4 vCPUs (AMD EPYC), summing to 1.9 min.", "Our DFT code, r²SCAN single point, 2 runs (spin-polarised, light settings): 14 s (17 atoms, 5×5×5 k-mesh) and 30 s (34 atoms, 54 k-points) on 16 vCPUs (AMD EPYC).", "Our DFT code, r²SCAN relaxation, 4 runs (17 atoms, 6×6×6 k-mesh, spin-polarised): from 13 s (5 steps) to 53 s (7 steps) on 16 vCPUs (AMD EPYC), summing to 2.1 min.", "Our DFT code, r²SCAN single point (34 atoms, 54 k-points, spin-polarised, light settings): 13 s on 16 vCPUs (AMD EPYC).", "Our DFT code, r²SCAN single point with band energies (17 atoms, 6×6×6 k-mesh, bands at 57 k-points): 7 s on 16 vCPUs (AMD EPYC).", "Together these used 58 vCPU-minutes."]}}